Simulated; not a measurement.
{"formula": "ZrW3Fe8", "space_group": "P3m1", "property": "magnetic moments under pressure", "method": {"name": "r²SCAN, from cells of slightly less and more volume with the shape and atoms relaxed, at 0 K", "program": "dft", "known_error": "In our tests of r²SCAN on three strongly magnetic metals, the net moment's fall with pressure was within 12% of the measured one in two of them, but three times too small in YFe₂, and in 29 crystals whose d ln m/d ln V was 1 or more, another meta-GGA found no magnetic order in half, and typically differed by a factor of two in the rest."}, "notes": ["The values leave out spin–orbit coupling.", "The remaining notes are on the crystal's structure and ground state.", "r²SCAN puts the magnetic metals Cr, Fe and Co too low in energy beside many of their compounds, so one that has been made can seem unstable, most of all where that element is among its competing phases.", "r²SCAN can give a metal moments that are too large, or that the real one lacks, and can choose the wrong order."], "structure": {"cell": {"a": 4.844, "c": 7.91}, "sites": [["Zr", "1a", 0, 0, 0], ["W", "1a", 0, 0, 0.3907], ["W", "1b", "1/3", "2/3", 0.4971], ["W", "1b", "1/3", "2/3", 0.8621], ["Fe", "1c", "2/3", "1/3", 0.4366], ["Fe", "1c", "2/3", "1/3", 0.9352], ["Fe", "3d", 0.4972, 0.5028, 0.1909], ["Fe", "3d", 0.8354, 0.1646, 0.6843]], "relaxed_in": "r²SCAN", "starting_structure": "a calculated one from the Alexandria database"}, "values": {"log_moment_slope_with_log_volume": 1.21, "hydrostatic_bulk_modulus_GPa": 189}, "ground_state": {"method": "r²SCAN", "program": "dft", "energy_above_hull_meV_per_atom": 149, "magnetic_order": "ferromagnetic"}, "notes_on_the_results": {"notes": ["With 2% less and more volume (steps of 0.02 in ln V), and the shape and atoms relaxed, in the same magnetic order, the pressure changes by +3.94 and −3.60 GPa, which is a bulk modulus of 189 GPa. Each 1% of volume changes a by 0.33% and c by 0.35%.", "The integral of the spin density's size, which is 1.95 μB per atom, changes by −2.43% when squeezed and by +2.40% when stretched, so d ln m/d ln V is 1.21. The net moment changes by −0.467 and +0.452 μB per formula unit."]}, "run_times": {"this_property": ["r²SCAN relaxation in a fixed cell, 5 runs (12 atoms, 700 k-points, spin-polarised): from 22 s (2 steps) to 96 s (3 steps) on 16 vCPUs, summing to 5.7 min."]}}